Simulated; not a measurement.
{"formula": "RbBaAlF6", "space_group": "P-31c", "property": "band gap", "method": {"name": "HSE06, without phonons or spin–orbit coupling, but for the values that name the coupling", "program": "dft"}, "values": {"band_gap_eV": 8.3, "gap_type": "direct", "valence_top_at": "Γ", "conduction_bottom_at": "Γ", "least_direct_gap_eV": 8.3, "band_gap_with_spin_orbit_eV": 8.31}, "structure": {"cell": {"a": 6.445, "c": 7.871}, "sites": [["Rb", "2b", 0, 0, 0], ["Ba", "2c", "1/3", "2/3", 0.25], ["Al", "2d", "2/3", "1/3", 0.25], ["F", "12i", 0.0999, 0.4334, 0.6218]], "relaxed_in": "r²SCAN", "starting_structure": "a calculated one from the Alexandria database"}, "ground_state": {"method": "r²SCAN", "program": "dft", "energy_above_hull_meV_per_atom": 80, "band_gap_eV": 6.96, "magnetic_order": "none"}, "notes_on_the_results": {"notes": ["The gap with spin–orbit coupling is HSE06's, plus the 0.01 eV that the coupling adds to the gap in r²SCAN on this structure.", "The remaining notes are on the crystal's structure and ground state.", "The crystal lies 80 meV per atom above another structure of this formula, one from our own calculations in space group P3m1."], "on_the_method": {"known_error": "In our tests on 19 halides to which it gave over 6 eV, HSE06 was 2 eV narrower than the measured gap on average."}}, "run_times": {"this_property": ["HSE06 single point with band energies (18 atoms, 3×3×3 k-mesh, bands at 4 k-points): 28 s on 16 vCPUs (Intel Xeon).", "r²SCAN+SOC single point with band energies (18 atoms, 48 k-points, with a search for the band edges over many further k-points): 6 s on 16 vCPUs (AMD EPYC).", "Together these used 9.1 vCPU-minutes.", "Of these, the runs added for a study of the band edges with spin–orbit coupling (methods run: r²SCAN+SOC) used 96 vCPU-seconds.", "A calculation may also rest on runs that weren't added for it."]}}